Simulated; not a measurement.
{"formula": "CsCuZrS3", "space_group": "Cmcm", "property": "the gap in a hybrid made for molecules, with unscreened exchange at long range", "method": {"name": "a long-range corrected hybrid, starting from the crystal as relaxed in r²SCAN", "program": "dft", "settings": {"hybrid": "LC-wPBE"}, "run_in": "LC-ωPBE", "as_run": ["The DFT code calculated the crystal as relaxed in r²SCAN, with no atom moved, in LC-ωPBE, which has no exact exchange at short range and 100% at long range, on PBE."], "in_general": "CAM-B3LYP (Yanai et al., 2004) and LC-ωPBE (Vydrov and Scuseria, 2006) lack a crystal's screening. Spin–orbit coupling and zero-point motion are left out. Allowing for those, in our tests CAM-B3LYP's gaps were 1 to 3 eV too wide in semiconductors and main-group oxides, and LC-ωPBE's 4 to 5, reaching 5 and 7 with partly filled d shells. CAM-B3LYP was within about 1 eV in alkali halides and alkaline-earth fluorides. The DFT code gives the levels and the moments. Our own scripts find the band edges, taking levels between the k-mesh's points from a like hybrid of shorter range."}, "notes": ["The DFT code calculated the crystal as relaxed in r²SCAN, with no atom moved, in LC-ωPBE, which has no exact exchange at short range and 100% at long range, on PBE."], "values": {"band_gap_by_LC-ωPBE_in_eV": 6.13}, "structure": {"cell": {"a": 3.786, "b": 15.514, "c": 9.86}, "sites": [["Cs", "4c", 0, 0.258, 0.25], ["Cu", "4c", 0, 0.5338, 0.25], ["Zr", "4a", 0, 0, 0], ["S", "4c", 0, 0.9459, 0.25], ["S", "8f", 0, 0.3901, 0.5521]], "relaxed_in": "r²SCAN", "starting_structure": "a calculated one from the Alexandria database"}, "notes_on_the_results": {"notes": ["Band gap (LC-ωPBE): 6.13 eV, direct, at Γ. The conduction bands are as low at the zone-boundary point k = (0, 1, 0), to within 0.01 eV. r²SCAN's own gap is 0.87 eV, and direct. Here k is in the reciprocal axes of the conventional cell."]}, "run_times": {"this_calculation": ["LC-ωPBE single point (12 atoms, 81 k-points): 97 s on 16 vCPUs (AMD EPYC).", "The DFT code, double-range-separated hybrid single point with band energies (12 atoms, 81 k-points, bands at 5 k-points): 6.3 min on 16 vCPUs (Intel Xeon).", "Together these used 2.1 vCPU-hours."]}}